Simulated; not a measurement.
{"formula": "Mg5Ag2Ga5", "space_group": "C2/m", "property": "optical response and colour of a metal", "method": {"name": "r²SCAN", "program": "dft", "known_error": "In our tests on 21 metals, its reflectance near 633 nm missed the measured one by 4 percentage points in the median, but by 19 to 28 in copper, TiN and AuAl₂, and in an earlier test by 38 in VN."}, "notes": ["The spectrum is that of independent particles, without local fields or spin–orbit coupling. The free electrons' damping isn't calculated, but taken as 0.1 eV. The transitions between bands are smeared by 0.1 eV, and their lifetimes, which would smooth peaks and dips, are left out.", "A reflectance is a flat surface's at normal incidence, and the colour is that of its mirror reflection in daylight. They and ε are means over polarisations. The film is free-standing and has that mean ε, and the sunlight is AM1.5G. The sphere is far smaller than the wavelength, and a value for a range is a mean over photon energy. The dip is the lowest clear local minimum from 390 to 750 nm, and its place is only rough.", "The lowest plasmon is taken as the first energy at which ε₁ rises through zero with an ε₂ under 2, or under 5 if that zero is sharp. The strongest peak of energy loss can lie far higher. Over 8 eV ε₁ often grazes zero, so the plasmon can be many eV wide, and another zero could have counted. Its energy hasn't been tested against measurement."], "values": {"unscreened_plasma_energy_of_free_electrons_eV": 6.28, "least_unscreened_plasma_energy_over_polarisations_eV": 5.69, "polarisation_of_plasmon_and_onset": "in the direction in which the crystal conducts best", "lowest_plasmon_eV": 12.33, "interband_onset_eV": null, "reflectance_percent": {"450 nm": 74, "550 nm": 73, "633 nm": 71, "650 nm": 71}, "permittivity_at_633_nm": {"ε1": -16, "ε2": 29}, "dip_in_reflectance": {"wavelength_nm": 670, "reflectance_percent": 71}, "interband_ε2": {"0.5 eV": 94, "0.75 eV": 60, "1 eV": 40, "1.25 eV": 33, "1.5 eV": 33, "2 eV": 28, "3 eV": 11, "5 eV": 2.3}, "plasmonic_quality_−ε1/ε2_at_633_nm": 0.54, "colour_CIELAB": {"L*": 88, "a*": 0, "b*": -1, "C*": 1}, "sunlight_absorbed_by_an_opaque_piece_percent": 24, "daylight_through_a_10_nm_film_percent": 15, "width_of_hyperbolic_range_eV": 0.0, "absorption_of_a_small_sphere_in_water_um2_per_um3": {"400 to 700 nm": 9.4, "700 to 1350 nm": 3.2}, "mean_interband_ε2_from_800_to_2500_nm": 47}, "structure": {"cell": {"a": 14.362, "b": 4.384, "c": 9.432, "beta": 130.05}, "sites": [["Mg", "2a", 0, 0, 0], ["Mg", "4i", 0.095, 0, 0.4023], ["Mg", "4i", 0.1831, 0, 0.828], ["Ag", "4i", 0.3493, 0, 0.7541], ["Ga", "2d", 0, 0.5, 0.5], ["Ga", "4i", 0.274, 0, 0.3432], ["Ga", "4i", 0.432, 0, 0.1455]], "relaxed_in": "r²SCAN", "starting_structure": "a calculated one from the Alexandria database"}, "ground_state": {"method": "r²SCAN", "program": "dft", "energy_above_hull_meV_per_atom": 63, "magnetic_order": "none"}, "notes_on_the_results": {"notes": ["The free electrons' plasma energy is 6.28 eV (6.9 nearly perpendicular to the ab plane, 6.2 along b and 5.7 at 10° from a). The plasmon is given for light polarised in the direction in which the crystal conducts best. With the transitions between bands, the lowest plasmon lies at 12.33 eV, where that polarisation's ε₁ rises through zero and ε₂, with the free electrons' part, is 0.47.", "For light polarised in the direction in which the crystal conducts best, the ε₂ of the transitions between bands is already over 1 at 0.3 eV, the lowest energy that is looked at, so no onset is given. A clear window, in which it stays under 1 just above the plasmon, is looked for only where the plasmon lies under 5 eV.", "At 633 nm, by axis, ε is −22 + 33i nearly perpendicular to the bc plane, −21 + 24i at 5° from c and −4.0 + 30i along b. Depending on the polarisation, the reflectance runs from 62 to 77%, a contrast of 15 points.", "The absorption of a small sphere of it in water has no strong, clear peak between 0.5 and 5 eV, but rises to 136 μm² per μm³ by 5 eV. The sphere's plasmon needs ε₁ near −3.5 and a small ε₂."]}, "run_times": {"this_property": ["r²SCAN single point with independent-particle optics (12 atoms, 288 k-points, 146 bands, k·p interpolation between the k-points): 1.7 min on 16 vCPUs (AMD EPYC)."]}}